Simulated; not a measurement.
{"formula": "Ba3Sr4O7", "space_group": "Immm", "property": "point defect", "of": {"defect": "Er on Sr's site", "site": ["Sr", "4i", 0, 0, 0.4282]}, "method": {"name": "HSE06 supercell at one k-point, with the atoms held where r²SCAN left them after a search in PBEsol, and corrected for its size, with the 4f electrons of Er held in the core, as many as Er³⁺ has", "program": "VASP 6.6.1, with our DFT code for the band gap and the permittivities, and pydefect 0.10.1 for the correction", "known_error": "This sort of defect wasn't checked systematically, but donors' levels deeper than 0.1 eV were 0.3 eV from measured ones on average, and anion vacancies' 0.5 eV; any level at which the 4f shell of Er gains or loses an electron is missing, and so is any charge that needs one."}, "notes": ["Charges from +1 to −1 were calculated, in a supercell of 84 atoms whose images lie 11.3 Å apart. There, at one mean-value k-point, away from Γ, VASP relaxed eleven defect structures with PBEsol, and then, with r²SCAN, the best at each charge that the defect held. A relaxation stops, often at its first step in the second functional, once it is predicted to gain under 4 meV more in the first or 8 meV in the second, and that gain is counted. One that runs out of steps may have up to 50 meV left. The size correction (after Kumagai and Oba) uses a static permittivity of 28 to 43 by axis. Of two sites it is on the one that is lowest at a charge of +1, by 0.02 eV in PBEsol. Its other charges were started only there, and on another site its levels may differ.", "Only the nearest neighbours are listed, so longer bonds may be left out.", "The remaining notes are on the crystal's structure and ground state.", "The gap in r²SCAN is typically 20 to 30% too narrow, by our tests."], "caution": "Some of these results are doubtful; see the notes after them.", "values": {"host_band_gap_eV": 3.86, "stable_charges": [1, 0], "transition_levels": [{"charges": "+1/0", "above_valence_band_eV": 3.86, "below_conduction_band_eV": 0.0, "kind": "shallow donor"}]}, "structure": {"cell": {"a": 3.763, "b": 5.336, "c": 26.466}, "sites": [["Ba", "2a", 0, 0, 0], ["Ba", "4i", 0, 0, 0.1451], ["Sr", "4i", 0, 0, 0.2852], ["Sr", "4i", 0, 0, 0.4282], ["O", "2d", 0.5, 0, 0.5], ["O", "4j", 0.5, 0, 0.0735], ["O", "4j", 0.5, 0, 0.2221], ["O", "4j", 0.5, 0, 0.3597]], "relaxed_in": "r²SCAN", "starting_structure": "a calculated one from the Materials Project"}, "ground_state": {"method": "r²SCAN", "program": "our DFT code", "energy_above_hull_meV_per_atom": 36, "magnetic_order": "none"}, "notes_on_the_results": {"notes": ["VASP then ran HSE06 on two of the defect's structures and on the perfect cell, with the atoms held. Those are the states that were stable in r²SCAN or might become so, and the hybrid hasn't tested any other charge. The valence-band top is the perfect cell's highest level, moved by r²SCAN's step from its k-point to the true top, and the gap of 3.9 eV is HSE06's by our DFT code.", "As the Fermi level rises through the gap, the defect's charge goes from +1 to 0. (+1/0) is shallow: no deeper state of its electron was found, and a hydrogen-like model with a calculated band mass of 0.5 free-electron masses binds it by under 0.01 eV. No negative state was found to be stable in the gap.", "Counting from the valence-band top, the study from r²SCAN's energies, in the same gap, has (+1/0) shallow, under 0.01 eV from the conduction-band bottom by a hydrogen-like model.", "At a charge of +1, it has 6 O at 2.30 to 2.36 Å, where Sr had 6 O at 2.61 to 2.67 Å.", "In HSE06 some of the charge is in a band at a charge of 0, so that state is left out.", "The 4f electrons of Er are held in the core, so any band edge, level or trapping that they would bring is left out. At a charge of −1 the extra electrons spread widely from each of the search's usual starting structures that settled in PBEsol, whose conduction band lies too low. So four distorted starting structures were relaxed again at a k-point where that band lies 0.54 eV higher. None gave a settled structure with those electrons localised in the gap. A DX centre isn't ruled out.", "These further numbers aren't settled. A state at a charge of 0 isn't counted, since some of the charge is in a band. If it is counted, then by HSE06's own states, at +1 and 0, (+1/0) lies 0.02 eV below the conduction-band bottom. The energy of so spread an electron depends on the cell. At its one k-point, the perfect crystal's lowest empty level lies 0.10 eV above the conduction-band bottom, and the electron gains up to 0.08 eV by exchange with itself.", "A shallow level's depth isn't the hybrid's own, since the model takes its mass and permittivity from the study in r²SCAN. HSE06 often makes so wide a gap too narrow, by a few tenths of an eV or, in the widest, by over 2 eV, so levels may lie further from one edge or both than is given, and one just inside the true gap may be missed."]}, "run_times": {"this_property": ["Our DFT code, r²SCAN single point (14 atoms, 48 k-points): 7 s on 4 vCPUs (Intel Xeon 6975P-C).", "Our DFT code, HSE06 single point with band energies (14 atoms, 49 k-points, bands at 3 k-points): 86 s on 16 vCPUs (AMD EPYC).", "Our DFT code, r²SCAN single point with band energies (14 atoms, 120 k-points, bands at 4 k-points): 12 s on 4 vCPUs (Intel Xeon 6975P-C).", "Our DFT code, r²SCAN DFPT Γ-point phonons, permittivity and Born charges with their ground state (14 atoms, 49 k-points, further k-points of its own for the field's response): 91 s on 4 vCPUs (Intel Xeon 6975P-C).", "pydefect, finite-size charge corrections, 11 runs: 2 to 3 s each on 4 vCPUs, summing to 25 s.", "Its runs, timed or not, include those on the perfect crystal, and the semilocal search for the defect's structures."]}}